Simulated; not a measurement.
{"formula": "V3As2", "space_group": "P4/m", "property": "magnetic moments under pressure", "method": {"name": "r²SCAN, from cells of slightly less and more volume with the shape and atoms relaxed, at 0 K", "program": "dft", "known_error": "In our tests of r²SCAN on three strongly magnetic metals, the net moment's fall with pressure was within 12% of the measured one in two of them, but three times too small in YFe₂, and in 29 crystals whose d ln m/d ln V was 1 or more, another meta-GGA found no magnetic order in half, and typically differed by a factor of two in the rest."}, "notes": ["r²SCAN can give V, Cr or Mn moments that are too large, or that the real metal lacks, and may then make it far too soft. In one test, on ten metals in which a third or more of the atoms were of those elements and had at least 1 μB, three bulk moduli were 24 to 43% below the measured ones, and the rest within 18%.", "The remaining notes are on the crystal's structure and ground state.", "r²SCAN can give a metal moments that are too large, or that the real one lacks, and can choose the wrong order.", "r²SCAN's large moments on V made several metals' volumes over 5% too large in our tests."], "structure": {"cell": {"a": 9.531, "c": 3.319}, "sites": [["V", "1a", 0, 0, 0], ["V", "1d", 0.5, 0.5, 0.5], ["V", "2e", 0, 0.5, 0], ["V", "4j", 0.3146, 0.3736, 0], ["V", "4k", 0.1022, 0.7893, 0.5], ["As", "4j", 0.0875, 0.2546, 0], ["As", "4k", 0.217, 0.548, 0.5]], "relaxed_in": "r²SCAN", "starting_structure": "a measured one from the Crystallography Open Database"}, "values": {"log_moment_slope_with_log_volume": 2.71, "hydrostatic_bulk_modulus_GPa": 105}, "ground_state": {"method": "r²SCAN", "program": "dft", "energy_above_hull_meV_per_atom": 1, "magnetic_order": "ferrimagnetic"}, "notes_on_the_results": {"notes": ["With 2% less and more volume (steps of 0.02 in ln V), and the shape and atoms relaxed, in the same magnetic order, the pressure changes by +2.22 and −1.98 GPa, which is a bulk modulus of 105 GPa. Each 1% of volume changes a by 0.25% and c by 0.50%.", "The integral of the spin density's size, which is 1.00 μB per atom, changes by −5.52% when squeezed and by +5.34% when stretched, so d ln m/d ln V is 2.71. The net moment changes by −0.014 and +0.016 μB per formula unit."]}, "run_times": {"this_property": ["r²SCAN relaxation in a fixed cell, 5 runs (20 atoms, 288 k-points, spin-polarised): from 64 s to 1.8 min (both of those: 2 steps) on 16 vCPUs (AMD EPYC), summing to 6.5 min."]}}